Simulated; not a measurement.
{"formula": "FePt4", "space_group": "C2", "property": "electric field gradients and quadrupole couplings", "method": {"name": "r²SCAN", "program": "dft", "known_error": "These runs use the DFT code's usual PAW data, as the ground state did."}, "notes": ["The gradients are for atoms at rest. Vzz is the tensor's principal value of largest size. A site's number counts its element's sites in the structure's order.", "Spin–orbit coupling is left out, which can move the gradients at and beside Pt. In our tests it moved some heavy elements' by next to nothing, and Bi's in Bi₂Se₃ by over half.", "The gradients are those of the magnetic state, whose order, uneven filling of the orbitals or slight distortion can give a site a gradient or an asymmetry that the structure's symmetry forbids. Where it makes a site's atoms differ, the largest is given.", "The remaining notes are on the crystal's structure and ground state.", "Another structure of this formula, one from Alexandria in space group I4/m, lies 24 meV per atom below the crystal.", "r²SCAN puts the magnetic metals Cr, Fe and Co too low in energy beside many of their compounds, so one that has been made can seem unstable, most of all where that element is among its competing phases.", "r²SCAN can give a metal moments that are too large, or that the real one lacks, and can choose the wrong order."], "caution": "Some of these results are doubtful; see the notes after them.", "structure": {"cell": {"a": 9.508, "b": 4.744, "c": 7.138, "beta": 112.22}, "sites": [["Fe", "4c", 0.105, 0, 0.2124], ["Pt", "2a", 0, 0.5288, 0], ["Pt", "2b", 0, 0.1572, 0.5], ["Pt", "4c", 0.1017, 0.6555, 0.7004], ["Pt", "4c", 0.1881, 0.1546, 0.9076], ["Pt", "4c", 0.2001, 0.5031, 0.3947]], "relaxed_in": "r²SCAN", "starting_structure": "a calculated one from the Alexandria database"}, "values": {"sites": {"Fe": {"Vzz_1e21_V_per_m2": 1.61, "asymmetry": 0.84}, "Pt1": {"Vzz_1e21_V_per_m2": 8.47, "asymmetry": 0.45, "Vzz_axis": "along b"}, "Pt2": {"Vzz_1e21_V_per_m2": 4.07, "asymmetry": 0.34, "Vzz_axis": "at 20° to its shortest bond (to Fe)"}, "Pt3": {"Vzz_1e21_V_per_m2": 4.32, "asymmetry": 0.58, "Vzz_axis": "at 24° to its shortest bond (to Fe)"}, "Pt4": {"Vzz_1e21_V_per_m2": 5.52, "asymmetry": 0.23, "Vzz_axis": "towards a neighbouring Fe"}, "Pt5": {"Vzz_1e21_V_per_m2": -2.87, "asymmetry": 0.53, "Vzz_axis": "at 35° to its shortest bond (to Fe)"}}}, "ground_state": {"method": "r²SCAN", "program": "dft", "energy_above_hull_meV_per_atom": 89, "magnetic_order": "ferromagnetic"}, "notes_on_the_results": {"notes": ["By Löwdin's projections in the DFT code, Pt1's d orbitals hold 9.03 electrons, and dxy + dx²−y² − (dxz + dyz)/2 − dz² is −0.04, with z along the axis of Vzz; Pt3's d orbitals hold 8.98 electrons, and dxy + dx²−y² − (dxz + dyz)/2 − dz² is −0.04, with z along the axis of Vzz; Pt4's d orbitals hold 8.99 electrons, and dxy + dx²−y² − (dxz + dyz)/2 − dz² is −0.06, with z along the axis of Vzz. These counts move charge from anions to cations, so they compare only between sites with like neighbours, and to about 0.03 electron. A positive imbalance makes Vzz more positive, but uneven p orbitals, which aren't counted, often outweigh it.", "The gradient at Pt1, Pt2, Pt3, Pt4 and Pt5 is what is left of large parts that cancel.", "At Fe, a coarser mesh of k-points may change the gradient by up to a quarter, or by 0.04 × 10²¹ V/m² where it is small.", "We haven't compared a gradient at Pt1, Pt2, Pt3, Pt4 and Pt5 with measurement, so the known error doesn't cover it.", "Where the asymmetry is near 1, Vzz's sign and axis say little."]}, "run_times": {"this_property": ["r²SCAN single point with electric field gradients (10 atoms, 2,800 k-points, spin-polarised): 5.9 min on 16 vCPUs (Intel Xeon).", "r²SCAN single point with electric field gradients on a coarser k-mesh as a check (10 atoms, 1,323 k-points, spin-polarised): 3.6 min on 16 vCPUs (Intel Xeon).", "r²SCAN single point (10 atoms, 756 k-points, spin-polarised): 2.4 min on 16 vCPUs (AMD EPYC).", "Together these used 3.2 vCPU-hours."]}}